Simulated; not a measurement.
{"formula": "C6H16Cl2N2O3", "space_group": "P2_1", "property": "relaxed structure and formation energy", "method": {"name": "r²SCAN+rVV10", "program": "dft", "known_error": "On molecular and organic crystals with hydrogen in our tests, none with a Hubbard U, it put 14 formation energies 0.1 eV per atom below their measured enthalpies, and made volumes 5% too small, on average."}, "notes": ["The hull is built from a list of measured and predicted phases of these elements, in the same method. Most of those were relaxed by a learned potential and then loosely by DFT, which in a few left the potential's cell as it was.", "The formation energy leaves out zero-point energy, which matters with so much hydrogen, and in our tests those of compounds rich in N–H bonds lay 0.06 to 0.19 eV per atom below their measured enthalpies.", "The cohesive energy is relative to free atoms, and not to free molecules.", "An organic compound can lie far above the hull and still keep, since its bonds change only over high barriers.", "The groups are judged by their atoms' distances, and leave out bonds to metals.", "A label such as C1 counts that element's sites, in the structure's order.", "The formation energy is relative to graphite, H₂ molecules, O₂ molecules, N₂ molecules and Cl₂ molecules.", "In a crystal of molecules, the gap in r²SCAN+rVV10 was typically 35 to 45% narrower than by G₀W₀ in our tests."], "values": {"formation_energy_eV_per_atom": -0.49, "energy_above_hull_meV_per_atom": 155, "cohesive_energy_eV_per_atom": 4.09, "band_gap_eV": 5.83, "gap_is_direct": false, "least_direct_gap_eV": 5.94, "density_g_per_cm3": 1.59, "volume_Å3_per_atom": 8.46, "magnetic_order": "none", "covalent_groups_of_non_metals_per_formula_unit": {"C6H16N2O3": 1}, "dimensions_of_bonding": 0, "is_polar": true, "nearest_neighbours_Å": {"H–O": 0.98, "H–N": 1.04, "C–H": 1.09, "H–Cl": 2.05}, "neighbours": {"C1 and C3": "1 H at 1.09 Å, 1 O at 1.41 Å and 2 C at 1.52 to 1.54 Å", "C2": "2 H at 1.09 Å (109° apart), 1 N at 1.51 Å and 1 C at 1.54 Å (N–C–C 106°)", "C4 and C6": "1 H at 1.09 Å, 1 N at 1.49 to 1.50 Å and 2 C at 1.52 Å", "C5": "2 H at 1.09 and 1.10 Å (108° apart), 1 O at 1.42 Å and 1 C at 1.52 Å (O–C–C 108°)", "H1, H6 and H7": "1 O at 0.98 to 0.99 Å, facing 1 Cl at 2.07 to 2.09 Å (O–H···Cl 157 to 170°)", "H2, H3, H4, H5, H9, H11, H13 and H16": "1 C at 1.09 to 1.10 Å", "H8": "1 N at 1.04 Å, facing 1 O at 1.73 Å (N–H···O 170°)", "H10, H12 and H14": "1 N at 1.04 Å, facing 1 Cl at 2.05 to 2.13 Å (N–H···Cl 159 to 176°)", "H15": "1 N at 1.04 Å, facing 1 O at 1.81 Å (N–H···O 167°)", "O1, O2 and O3": "1 H at 0.98 to 0.99 Å and 1 C at 1.41 to 1.42 Å", "N1": "2 H at 1.04 Å (109° apart) and 2 C at 1.50 and 1.51 Å (C–N–C 107°)", "N2": "3 H at 1.04 Å and 1 C at 1.49 Å", "Cl1 and Cl2": "3 H at 2.05 to 2.13 Å"}, "lowest_mixture_of_other_formulas": [{"formula": "NH4Cl", "space_group": "P-43m", "share_of_atoms": 0.414, "formation_energy_eV_per_atom": -0.706, "structure_is_from": "the Materials Project"}, {"formula": "H2O", "space_group": "R-3", "share_of_atoms": 0.31, "formation_energy_eV_per_atom": -1.067, "structure_is_from": "the Materials Project"}, {"formula": "C", "share_of_atoms": 0.19}, {"formula": "CH4", "space_group": "I-43m", "share_of_atoms": 0.086, "formation_energy_eV_per_atom": -0.258, "structure_is_from": "the Materials Project"}], "energy_above_that_mixture_meV_per_atom": 155}, "measured": ["Measured at an unlisted temperature: a = 7.600 Å, b = 9.184 Å, c = 7.900 Å and β = 112.46° (Henkel et al., Zeitschrift für Kristallographie - New Crystal Structures 214, 569, 1999; COD 8101587). The relaxed volume is 3.7% smaller. In the measured cell, the relaxed fractional coordinates put every atom but H within 0.07 Å of its measured place, and every H within 0.29 Å. A measured place of H is often rough, above all where it was found with X-rays, which hardly see H and put it too near the atom that it is bonded to.", "Measured: volume 8.79 Å³/atom (293 K, diffraction).", "Measured: volume 9.85 Å³/atom (100 K, diffraction)."], "structure": {"cell": {"a": 7.553, "b": 9.053, "c": 7.795, "beta": 112.93}, "sites": [["C", "2a", 0.0434, 0, 0.4243], ["C", "2a", 0.0734, 0.1379, 0.3237], ["C", "2a", 0.1534, 0.0363, 0.6315], ["C", "2a", 0.3296, 0.1164, 0.6291], ["C", "2a", 0.3989, 0.7983, 0.2063], ["C", "2a", 0.4429, 0.2009, 0.8069], ["H", "2a", 0.0184, 0.5821, 0.2423], ["H", "2a", 0.0516, 0.7102, 0.7193], ["H", "2a", 0.1059, 0.1132, 0.2027], ["H", "2a", 0.1042, 0.9015, 0.3876], ["H", "2a", 0.1915, 0.9364, 0.7163], ["H", "2a", 0.1699, 0.8885, 0.0088], ["H", "2a", 0.2152, 0.5568, 0.5949], ["H", "2a", 0.1972, 0.3152, 0.5089], ["H", "2a", 0.2969, 0.7321, 0.242], ["H", "2a", 0.3419, 0.2437, 0.4084], ["H", "2a", 0.343, 0.2674, 0.8452], ["H", "2a", 0.3532, 0.5372, 0.0531], ["H", "2a", 0.4226, 0.039, 0.5953], ["H", "2a", 0.4221, 0.6467, 0.9128], ["H", "2a", 0.4341, 0.0134, 0.9676], ["H", "2a", 0.4624, 0.8812, 0.3159], ["O", "2a", 0.0476, 0.1375, 0.6916], ["O", "2a", 0.1526, 0.4683, 0.6194], ["O", "2a", 0.3052, 0.8679, 0.0304], ["N", "2a", 0.2415, 0.218, 0.4652], ["N", "2a", 0.4689, 0.5918, 0.0399], ["Cl", "2a", 0.1204, 0.4382, 0.0947], ["Cl", "2a", 0.4195, 0.7252, 0.6548]], "relaxed_in": "r²SCAN+rVV10", "before_relaxation": {"source": "a measured one from the Crystallography Open Database", "space_group": "P2_1", "cell": {"a": 7.6, "b": 9.184, "c": 7.9, "beta": 112.46}, "sites": [["C", "2a", 0.0478, 0, 0.4298], ["C", "2a", 0.0763, 0.1364, 0.3304], ["C", "2a", 0.1578, 0.0361, 0.6338], ["C", "2a", 0.3314, 0.1158, 0.6299], ["C", "2a", 0.3989, 0.7955, 0.2089], ["C", "2a", 0.4432, 0.201, 0.8051], ["H", "2a", 0.0006, 0.5806, 0.2328], ["H", "2a", 0.0365, 0.6973, 0.7085], ["H", "2a", 0.1023, 0.1094, 0.2235], ["H", "2a", 0.108, 0.9165, 0.3962], ["H", "2a", 0.1925, 0.9483, 0.71], ["H", "2a", 0.2014, 0.8754, 0.0121], ["H", "2a", 0.2051, 0.5438, 0.5586], ["H", "2a", 0.2144, 0.2952, 0.5074], ["H", "2a", 0.3079, 0.7359, 0.2366], ["H", "2a", 0.3361, 0.2414, 0.4284], ["H", "2a", 0.3546, 0.2629, 0.8359], ["H", "2a", 0.3691, 0.5446, 0.0444], ["H", "2a", 0.4163, 0.0463, 0.6049], ["H", "2a", 0.4283, 0.6387, 0.9313], ["H", "2a", 0.4376, 0.0244, 0.9547], ["H", "2a", 0.4513, 0.867, 0.3056], ["O", "2a", 0.053, 0.135, 0.6942], ["O", "2a", 0.1463, 0.4681, 0.6118], ["O", "2a", 0.308, 0.8664, 0.0366], ["N", "2a", 0.2442, 0.2157, 0.4677], ["N", "2a", 0.4698, 0.5925, 0.0437], ["Cl", "2a", 0.1195, 0.4388, 0.0926], ["Cl", "2a", 0.4213, 0.7211, 0.6589]]}}, "notes_on_the_results": {"notes": ["DFT reaches this structure both by itself and after a learned potential has taken the relaxation's first steps. No distortion of lower symmetry was looked for, except any that an order of spins or orbitals brings, so the crystal may be unstable against one.", "The strongest bonds, judged by their lengths, form separate C₆H₁₆O₃N₂ groups and single Cl atoms, and the shortest contact between those is H–O at 1.73 Å. That joins two of one kind. Between atoms other than H it is O–N at 2.77 Å.", "Another structure of this formula, a measured one (COD 2022065) in space group P2_1 too, made of separate Cl and C₆H₁₆O₃N₂ groups whose atoms are bonded differently, lies 34 meV per atom below the crystal. That structure has a formation energy of −0.524 eV per atom and 9.7 Å³ per atom, and is listed with 58 atoms in its primitive cell. On its own mesh of k-points, that structure's gap is 5.2 eV in r²SCAN+rVV10.", "No moments survive from a start with parallel spins.", "The band gap is indirect, from a point near k = (0.42, 0, −0.14) to Γ. The least direct gap lies at a point near k = (0.1, 0, −0.02). Here k is in the reciprocal axes of the conventional cell."]}, "run_times": {"relaxation_and_ground_state": ["The learned potential PET-MAD, first guess at the structure, which DFT may not use (58 atoms): 46 s on 4 vCPUs (AMD EPYC).", "r²SCAN+rVV10 single point, 2 runs (58 atoms, 20 k-points, spin-polarised): 31 to 33 s each on 16 vCPUs (AMD EPYC).", "r²SCAN+rVV10 relaxation, 4 runs (58 atoms): from 50 s (16 k-points, 5 steps) to 3.0 min (20 k-points, 14 steps) on 16 vCPUs (AMD EPYC), summing to 6.0 min.", "r²SCAN+rVV10 single point with band energies, 3 runs (58 atoms, 20 k-points): from 14 s (bands at 15 k-points) to 41 s (bands at 71 k-points) on 16 vCPUs (AMD EPYC), summing to 71 s.", "Together these used 2.3 vCPU-hours."]}}